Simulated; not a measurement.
{"step": "cyclo[CH2CH2CH2CH2CH2CH2CH2CH2]* → cyclo[CH2CH2CH2CH2CH2CH2CH2CH]* + H*", "face": "θ-CuAl₂(101)", "about": "Part of a network of reactions for the thermal atomic layer deposition of CuAl2 on itself. The slab was cut from the crystal at rev-vdW-DF2's lattice (a = 6.044, c = 4.870 Å), and is 6.3 Å thick, with its lowest 42% of atoms held and Al and Cu outermost. In rev-vdW-DF2 its surface energy is 20% above that of the lowest face that was tried, (001), at chemical potentials midway between those of the film's equilibria with its two neighbouring solids. In rev-vdW-DF2's tests of this slab with Cl, CO and an adatom, a finer k-mesh than the energies' moved an energy of adsorption by up to 0.03 eV (2.5%), a wider cell (where the site was the same) by 0.01 eV (1.1%), and more held layers by 0.11 eV (10.4%), where the percentages are of those energies' mean size. By rev-vdW-DF2's static energies this ending would take up more Al even at the film's Al-poor limit, so a lone fragment here binds to a face that would probably be partly covered. The film is taken to be this form of the crystal, though it may grow in another, or be amorphous.", "method": "Plane-wave PAW DFT in our DFT code. rev-vdW-DF2 made the structures and vibrations, from starts that learned potentials proposed, and r²SCAN+rVV10, optB88-vdW and RPBE are single points on those structures. optB88-vdW is close kin to rev-vdW-DF2, so their agreement shows little, and RPBE has no dispersion, so it binds large fragments too weakly. A star marks what is adsorbed. Each fragment is alone in its cell on a clean face, where a film that grows is crowded and rough. Energies are electronic, with no zero-point energy unless they say so. The slab is Al48Cu24, with its lowest 30 atoms held, in a cell of 1.41 nm² by 25 Å, with a dipole correction. Its k-mesh is 2×2 shifted for structures and 3×3 shifted for energies, which are extrapolated from a Gaussian smearing of 0.2 eV. Each energy had a search for lower electronic states. rev-vdW-DF2's also tested for a magnet, and the other methods have spin only where it found one. Wavenumbers are with the slab held still, so by the reduced mass the stretch of a bond to one of its atoms is too low, by up to about half where that atom is much the lighter. Reactants and products are each at their lowest found, and apart, from runs that aren't among those timed here. Free molecules and solids were relaxed in rev-vdW-DF2 too, in cells and meshes of their own, and each method has one cutoff for them and the slab. Atoms count as bonded within 1.22 times the sum of their covalent radii plus 0.1 Å, and hollows of different stacking aren't told apart.", "search": "The learned potential PET-MAD began 18 scans and 40 guesses with the bonds half made, and refined the lowest, which it also tried at 24 other places. Another learned potential climbed from 32 copies of the lowest tops. DFT tried 4 of the lowest paths, and a lower one may exist. Moves between sites and conformers are taken to be faster than the step. One calculator jumped between all these structures, which is the likely cause of any warning on its trajectory's energy.", "known_errors": ["Against 15 barriers of small molecules on Ru, Rh, Ir and NiAl, derived from measurements (three are those of functionals that match molecular beams, one of them RPBE), the mean absolute error was 0.41 eV (46% of the mean size) in rev-vdW-DF2, 0.50 (55%) in r²SCAN+rVV10, 0.35 (39%) in optB88-vdW and 0.16 (18%) in RPBE. On average rev-vdW-DF2 put the 7 from the gas 0.56 eV (77%) too low, the 5 splittings on the surface 0.29 eV (31%) too low and the 3 recombinations 0.28 eV (22%) too high. In rev-vdW-DF2, 29 differences between them of over 0.2 eV (0.87 on average) were 58% off, and 86% had the right sign. So rev-vdW-DF2 missed our pass mark (0.2 eV and 25%, with differences under 50% off and 85% right in sign). RPBE met it. Trends between faces are barely tested. No measured case had a halogen, a precursor or a large ligand, or was on Mo or a silicide.", "A random 162 steps were searched again on PET-MAD alone, about three times as hard and from another seed. In rev-vdW-DF2 its top was over 0.1 eV lower (about 14% of a typical barrier) in 24, and that much higher in 11. Only 10 of the lower ones were converged saddles that lead to the products, and those were at most 0.5 eV lower.", "As a test of the program alone, VASP made r²SCAN+rVV10 single points on the same structures for 1099 steps of smaller fragments without spin. Its barriers differed from our DFT code's by a mean 0.004 eV (0.6% of their mean size), and by at most 0.03."], "outcome": "The top is a saddle that was converged on DFT's forces, with a negative curvature along its mode. DFT relaxations from its two sides gave the structures before and after it. Those could stop at 0.05 eV/Å, so either may be a shelf and no true minimum.", "top_above_the_reactants_eV": {"rev-vdW-DF2": 1.53, "r²SCAN+rVV10": 1.45, "optB88-vdW": 1.61, "RPBE": 1.88, "range": "0.43 eV, 27% of their mean size (0.16 eV without RPBE)"}, "top_above_the_free_molecule_eV": {"rev-vdW-DF2": 1.03, "r²SCAN+rVV10": 0.95, "optB88-vdW": 0.98, "RPBE": 2.15, "range": "1.20 eV, 94% of their mean size (0.08 eV without RPBE)", "signs": "agree"}, "reaction_energy_eV": {"rev-vdW-DF2": 0.19, "r²SCAN+rVV10": -0.06, "optB88-vdW": 0.22, "RPBE": 0.47, "range": "0.53 eV, 226% of their mean size (0.28 eV without RPBE)", "signs": "differ"}, "rates": {"about": "By transition-state theory, at kT/h over the highest in free energy of the top and the two sides, with no tunnelling, diffusion or count of equivalent paths. Where two fragments meet, a constant is per site, and is to be multiplied by both coverages. The adsorbate's atoms vibrate harmonically on a rigid slab, with imaginary modes and those under 50 cm⁻¹ raised to that, which understates the entropy of what is loosely bound.", "°C": [200, 300, 400], "forward": {"rev-vdW-DF2_zero_point_change_to_the_top_eV": -0.2, "rev-vdW-DF2_prefactor_over_the_top_at_300_°C_per_s": "7.6e+11", "log10_rate_constant_per_s": {"rev-vdW-DF2": [-2.4, 0.2, 2.0], "r²SCAN+rVV10": [-1.5, 0.9, 2.6], "optB88-vdW": [-3.2, -0.5, 1.4], "RPBE": [-6.1, -2.9, -0.7], "range": [4.6, 3.8, 3.3], "range_without_RPBE": [1.7, 1.4, 1.2]}}, "backward": {"rev-vdW-DF2_zero_point_change_to_the_top_eV": -0.05, "rev-vdW-DF2_prefactor_over_the_top_at_300_°C_per_s": "7.2e+12", "log10_rate_constant_per_s": {"rev-vdW-DF2": [-1.0, 1.5, 3.2], "r²SCAN+rVV10": [-2.8, 0.0, 1.9], "optB88-vdW": [-1.5, 1.1, 2.9], "RPBE": [-1.8, 0.8, 2.7], "range": [1.8, 1.5, 1.3], "range_without_RPBE": [1.8, 1.5, 1.3]}}, "from_the_gas": {"about": "Of an ideal gas that is trapped at every collision, and then either leaves or takes this step, on 15 sites a nm².", "collisions_per_site_and_s_at_10_Pa": [7600.0, 6900.0, 6400.0], "log10_chance_per_collision": {"rev-vdW-DF2": [-13.8, -12.1, -10.8], "r²SCAN+rVV10": [-12.9, -11.3, -10.2], "optB88-vdW": [-13.3, -11.6, -10.4], "RPBE": [-25.7, -21.9, -19.2], "range": [12.8, 10.6, 9.0], "range_without_RPBE": [0.9, 0.8, 0.6]}}}, "in_rev-vdW-DF2": {"apart": {"cyclo[CH2CH2CH2CH2CH2CH2CH2CH2]*": "no bond to the slab", "cyclo[CH2CH2CH2CH2CH2CH2CH2CH]*": "C to 1 Al", "H*": "H to 1 Al and 1 Cu"}, "along_the_path": {"before": {"eV_against_the_top_on_the_structures_mesh": -1.48, "parting_C16–H17_Å": 1.1, "bonded": "no bond to the slab"}, "top": {"eV_against_the_top_on_the_structures_mesh": 0.0, "parting_C16–H17_Å": 1.76, "bonded": "C to 1 Al; H to 1 Al and 1 Cu"}, "after": {"eV_against_the_top_on_the_structures_mesh": -0.92, "parting_C16–H17_Å": 2.92, "bonded": "C to 1 Al; H to 1 Al and 1 Cu"}}, "at_the_top": {"bonds_to_the_slab_Å": {"C16–Al(s)": [2.29], "H17–Cu(s)": [1.74], "H17–Al(s)": [1.75]}, "own_bonds_Å": {"C1–C4": 1.54, "C4–C7": 1.54, "C7–C10": 1.53, "C10–C13": 1.53, "C13–C16": 1.53, "C16–C19": 1.52, "C1–C22": 1.53, "C19–C22": 1.54}, "bader_charge_e": -0.63, "bader_charges_e": {"C1": 0.04, "C4": 0.03, "C7": 0.05, "C10": 0.05, "C13": 0.04, "C16": -0.33, "C19": 0.04, "C22": 0.05}, "work_function_eV": {"clean": 4.6, "with_it": 4.13}, "d_band_centre_of_the_bonded_atoms_when_clean_eV": -3.3, "largest_move_of_a_slab_atom_Å": 0.07, "wavenumbers_cm-1": "817i 36 40 65 78 112 141 193 226 230 306 331 337 372 457 478 531 666 704 748 775 790 816 840 871 916 949 972 985 1030 1074 1084 1092 1108 1123 1150 1193 1229 1232 1238 1267 1283 1298 1318 1328 1333 1344 1350 1357 1388 1402 1408 1413 1427 1430 1443 1449 2796 2857 2870 2881 2899 2905 2909 2916 2922 2928 2937 2942 2950 2956 2960", "structure_Å": "C1 0.00 0.00 3.71; H2 0.30 0.13 4.77; H3 -1.00 -0.46 3.74; C4 0.97 -0.96 3.00; H5 0.55 -1.98 3.01; H6 1.02 -0.69 1.93; C7 2.38 -1.04 3.59; H8 3.04 -1.58 2.89; H9 2.33 -1.67 4.50; C10 3.04 0.28 4.00; H11 2.41 0.78 4.75; H12 3.98 0.03 4.53; C13 3.40 1.27 2.89; H14 4.10 0.79 2.18; H15 3.98 2.09 3.36; C16 2.25 1.94 2.14; H17 2.32 0.62 0.97; H18 2.69 2.83 1.63; C19 1.02 2.33 2.95; H20 0.63 3.27 2.52; H21 1.35 2.57 3.98; C22 -0.17 1.37 3.04; H23 -0.54 1.19 2.01; H24 -0.99 1.91 3.55; Al(s) 1.55 1.82 -0.04; Cu(s) 2.95 -0.32 -0.35"}}, "notes": ["In RPBE the reactant lies above the free molecule at this structure, so that method's rates here mean little.", "No barrier was sought between the gas and its adsorbed state."], "run_times": ["a search for a fragment's poses with the learned potential PET-MAD (96 atoms): 738 s on 16 vCPUs (AMD EPYC).", "a search for a step's saddles with the learned potential PET-MAD (96 atoms): 870 s on 16 vCPUs (Intel Xeon).", "rev-vdW-DF2 search for a saddle and its ends in our DFT code, with the learned potential PET-MAD choosing the steps, 2 runs (96 atoms): 565 to 815 s each on 16 vCPUs (AMD EPYC).", "rev-vdW-DF2 relaxation of a slab in our DFT code (72 atoms): 53 s on 16 vCPUs (Intel Xeon).", "rev-vdW-DF2 single point on a slab in our DFT code, with a search for lower electronic states, 3 runs (72 to 96 atoms): 18 to 396 s each on 16 vCPUs (AMD EPYC, Intel Xeon).", "r²SCAN+rVV10 single point on a slab in our DFT code, with a search for lower electronic states, 2 runs (72 to 96 atoms): 116 to 322 s each on 16 vCPUs (AMD EPYC, Intel Xeon).", "optB88-vdW single point on a slab in our DFT code, with a search for lower electronic states, 2 runs (72 to 96 atoms): 32 to 58 s each on 16 vCPUs (AMD EPYC, Intel Xeon).", "RPBE single point on a slab in our DFT code, with a search for lower electronic states, 2 runs (72 to 96 atoms): 27 to 47 s each on 16 vCPUs (AMD EPYC).", "searches for saddles and their ends with a learned potential, and not DFT (96 atoms): 12 s on one shared H100.", "rev-vdW-DF2 force constants of an adsorbate by finite differences in our DFT code, 4 runs (96 atoms): 417 to 1,816 s each on 16 vCPUs (AMD EPYC, Intel Xeon)."]}